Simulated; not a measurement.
{"formula": "AgVO3·H2O", "space_group": "Pnma", "property": "band gap", "method": {"name": "HSE06, without phonons or spin–orbit coupling, but for the values that name the coupling", "program": "dft", "known_error": "In our tests on 25 oxides of early transition metals to which it gave 2 to 4 eV, HSE06 missed the measured gap, mostly an edge of absorption, by 0.4 eV on average, and was usually too wide."}, "notes": ["HSE06's band edges were sought on its k-mesh, at points where the ground state's bands lie at or near their edges, and where its own levels pointed to a narrower gap. So a place that symmetry doesn't fix is usually taken from those bands, and is only rough.", "Coordinates of k are in the reciprocal axes of the conventional cell."], "structure": {"cell": {"a": 6.565, "b": 3.69, "c": 15.382}, "sites": [["Ag", "4c", 0.0862, 0.25, 0.0941], ["V", "4c", 0.3804, 0.25, 0.9387], ["O", "4c", 0.0842, 0.25, 0.4685], ["O", "4c", 0.1243, 0.25, 0.9453], ["O", "4c", 0.1994, 0.25, 0.2281], ["O", "4c", 0.4513, 0.25, 0.8372], ["H", "8d", 0.1427, 0.0449, 0.2607]], "relaxed_in": "r²SCAN+rVV10", "starting_structure": "a calculated one from the Materials Project"}, "values": {"band_gap_eV": 3.33, "gap_type": "indirect", "valence_top_at": "Γ", "conduction_bottom_at": "near k = (0.46, 0.4, 0)", "least_direct_gap_eV": 3.42, "least_direct_gap_at": "near k = (0.4, 0.38, 0)", "band_gap_with_spin_orbit_eV": 3.3}, "ground_state": {"method": "r²SCAN+rVV10", "program": "dft", "energy_above_hull_meV_per_atom": 57, "band_gap_eV": 2.09, "magnetic_order": "none"}, "notes_on_the_results": {"notes": ["The gap with spin–orbit coupling is HSE06's, less the 0.03 eV that the coupling takes from the gap in r²SCAN on this structure."]}, "run_times": {"this_property": ["HSE06 single point with band energies (32 atoms, 24 k-points, bands at 7 k-points): 44 s on 16 vCPUs (AMD EPYC).", "r²SCAN single point (32 atoms, 24 k-points): 13 s on 4 vCPUs (AMD EPYC).", "r²SCAN single point (32 atoms, 108 k-points): 7 s on 16 vCPUs (AMD EPYC).", "r²SCAN single point with band energies, 3 runs (32 atoms, 24 k-points): from 10 s (bands at 36 k-points) to 12 s (bands at 58 k-points) on 16 vCPUs (AMD EPYC), summing to 33 s.", "r²SCAN+SOC single point with band energies (32 atoms, 24 k-points, with a search for the band edges over many further k-points): 31 s on 16 vCPUs (AMD EPYC).", "Together these used 32 vCPU-minutes.", "Of these, the runs added for a study of the band edges with spin–orbit coupling (methods run: r²SCAN, r²SCAN+SOC) used 20 vCPU-minutes.", "A calculation may also rest on runs that weren't added for it."]}}